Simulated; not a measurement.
{"formula": "MoB", "space_group": "I4_1/amd", "property": "surface energy and work function", "of": {"face": "(1 0 1)", "termination": "Mo, with B at 0.45 Å and Mo at 0.77 Å beneath it as cut"}, "method": {"name": "r²SCAN on a slab", "program": "dft", "known_error": "In our r²SCAN tests, work functions were 0.2 eV too low on average and up to 0.7 (37 faces of 16 crystals), and five elements' mean surface energies within 21% of measurement; compounds' are untested."}, "notes": ["The surface stress is rough: in our test on one face of a metal, it went from 0.8 to 1.9 N/m with the mesh and the thickness.", "The cut breaks 40.9 Mo–Mo (2.85 to 3.12 Å), 37.2 Mo–B (2.31 to 2.33 Å) and 3.7 B–B (1.87 Å) bonds per nm², for the two new faces together.", "The slab is bare and stoichiometric. A learned potential (PET-OMat) chose its cut and starting positions, from which r²SCAN relaxed it. A reconstruction may have been missed, and no other thickness was tried."], "structure": {"origin_choice": 2, "cell": {"a": 3.115, "c": 16.962}, "sites": [["Mo", "8e", 0, 0.25, 0.0718], ["B", "8e", 0, 0.25, 0.2196]], "relaxed_in": "r²SCAN", "starting_structure": "a measured one from the Crystallography Open Database", "slab": {"atoms": 32, "thickness_A": 12.3, "surface_cell": {"a": 3.12, "b": 8.76, "gamma": 100.2}}}, "values": {"surface_energy_J_per_m2": 3.67, "work_function_eV": 3.74, "tensile_surface_stress_averaged_over_directions_N_per_m": 3.9, "outer_atoms_move_out_from_slab_middle_A": {"Mo": -0.17}}, "ground_state": {"method": "r²SCAN", "program": "dft", "energy_above_hull_meV_per_atom": 0, "magnetic_order": "none"}, "run_times": {"this_property": ["The learned potential PET-OMat, first guess at the structure, which DFT may not use (8 atoms): 11 s on 4 vCPUs (Intel Xeon).", "The learned potential PET-OMat, screening and relaxations of candidate slabs, 4 runs (at most 112 atoms): from 20 s (1 face) to 2.2 min (12 faces) on 16 vCPUs, summing to 4.3 min.", "r²SCAN relaxation in a fixed cell, 3 runs (cell with vacuum): from 36 s (16 atoms, 144 k-points, 5 steps) to 2.5 min (32 atoms, 60 k-points, 7 steps) on 16 vCPUs (AMD EPYC), summing to 5.5 min.", "r²SCAN single point, 3 runs (cell with vacuum): from 14 s (16 atoms, 324 k-points) to 46 s (32 atoms, 108 k-points) on 16 vCPUs (AMD EPYC), summing to 1.7 min.", "r²SCAN single point, 3 runs (8 atoms): from 33 s (2,592 k-points) to 77 s (2,772 k-points) on 4 vCPUs (AMD EPYC), summing to 2.9 min.", "Together these used 3.3 vCPU-hours.", "These runs were for 3 cuts of its faces together."]}}